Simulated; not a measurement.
{"formula": "Ba2YTaO6", "space_group": "I4/m", "property": "point defect", "of": {"defect": "N on O's site", "site": ["O", "4e", 0, 0, 0.2645]}, "method": {"name": "DD-RSH-CAM supercell at one k-point, with the atoms held where r²SCAN left them after a search in PBEsol, and corrected for its size", "program": "VASP 6.6.1, with our DFT code for the band gap and the permittivities, and pydefect 0.10.1 for the correction", "known_error": "Four deep acceptors' levels were 0.4 to 1.2 eV deeper than measured."}, "notes": ["The remaining notes are on the crystal's structure and ground state.", "In a wide-gap oxide of Ti, V, Nb, Ta, Mo or W, the gap in r²SCAN is typically 0 to 15% below the measured edge of absorption, by our tests."], "caution": "Some of these results are doubtful; see the notes after them.", "values": {"host_band_gap_eV": 6.32, "stable_charges": [3, 2, 1, 0, -1], "further_charges_may_be_stable": true, "transition_levels": [{"charges": "+3/+2", "above_valence_band_eV": 1.73, "below_conduction_band_eV": 4.59}, {"charges": "+2/+1", "above_valence_band_eV": 2.54, "below_conduction_band_eV": 3.78}, {"charges": "+1/0", "above_valence_band_eV": 2.56, "below_conduction_band_eV": 3.76}, {"charges": "0/-1", "above_valence_band_eV": 2.88, "below_conduction_band_eV": 3.44}]}, "structure": {"cell": {"a": 5.965, "c": 8.48}, "sites": [["Ba", "4d", 0, 0.5, 0.25], ["Y", "2a", 0, 0, 0], ["Ta", "2b", 0, 0, 0.5], ["O", "4e", 0, 0, 0.2645], ["O", "8h", 0.2394, 0.29, 0]], "relaxed_in": "r²SCAN", "starting_structure": "a calculated one from the Materials Project"}, "ground_state": {"method": "r²SCAN", "program": "our DFT code", "energy_above_hull_meV_per_atom": 0, "magnetic_order": "none"}, "notes_on_the_results": {"notes": ["Charges from +3 to −1 were calculated, in a supercell of 60 atoms whose images lie 10.3 Å apart. There, at one mean-value k-point, away from Γ, VASP relaxed 17 defect structures with PBEsol, and then, with r²SCAN, the best at each charge that the defect held. A relaxation stops, often at its first step in the second functional, once it is predicted to gain under 4 meV more in the first or 8 meV in the second, and that gain is counted. One that runs out of steps may have up to 50 meV left. The size correction (after Kumagai and Oba) uses a static permittivity of 34 to 36 by axis. Of two sites it is on the one that is lowest at a charge of −1, by 0.03 eV in PBEsol. Its other charges were started only there, and on another site its levels may differ.", "VASP then ran DD-RSH-CAM on five of the defect's structures and on the perfect cell, with the atoms held. Those are the states that were stable in r²SCAN or might become so, and the hybrid hasn't tested any other charge. The valence-band top is the perfect cell's highest level, moved by r²SCAN's step from its k-point to the true top, and the gap of 6.3 eV is DD-RSH-CAM's by our DFT code. These values leave out spin–orbit coupling, which narrows the ground state's gap by 0.07 eV. DD-RSH-CAM's share of exact exchange falls from 100% at short range to 24% at long range, which is the inverse of the crystal's electronic permittivity, and is half way between at 0.3 Å. Where a band edge is made of d levels whose shell isn't full, DD-RSH-CAM's gap can be far too wide: by 1 to 3 eV in the monoxides from MnO to NiO (Liu et al., 2020, J. Phys.: Condens. Matter 32, 015502). In our tests it is 0.7 eV too wide in TiO₂, whose shell is empty, and in LiCoO₂, whose cobalt has no moment, it is 6.5 eV where HSE06 gives 4.2.", "As the Fermi level rises through the gap, the defect's charge goes from +3 to +2, then +1, then 0, then −1. (+3/+2) lies 1.73 eV above the valence-band top and 4.59 eV below the conduction-band bottom. (+2/+1) lies 2.54 eV above the valence-band top and 3.78 eV below the conduction-band bottom. (+1/0) lies 2.56 eV above the valence-band top and 3.76 eV below the conduction-band bottom. (0/−1) lies 2.88 eV above the valence-band top and 3.44 eV below the conduction-band bottom.", "Counting from the valence-band top, the study from r²SCAN's energies, in HSE06's gap of 5.1 eV, has (+3/+2) at 0.79 eV; (+2/0) at 1.60 eV; (0/−1) at 1.99 eV. That puts (+3/+2) 4.27 eV, (+2/0) 3.46 eV and (0/−1) 3.07 eV below HSE06's conduction-band bottom.", "At a charge of −1, it has 1 Ta at 1.90 Å and 1 Y at 2.26 Å, where O had 1 Ta at 2.00 Å and 1 Y at 2.24 Å. At a charge of 0, with one unpaired electron and 70% of the atoms' spin on one N, it has 1 Ta at 2.05 Å and 1 Y at 2.31 Å, where O had 1 Ta at 2.00 Å and 1 Y at 2.24 Å. At a charge of +1, with two unpaired electrons and 73% of the atoms' spin on one N, it has 1 Ta at 2.15 Å, 1 Y at 2.37 Å and 4 Ba at 3.04 to 3.07 Å, where O had 1 Ta at 2.00 Å, 1 Y at 2.24 Å and 4 Ba at 2.99 Å. At a charge of +2, with one unpaired electron and 66% of the atoms' spin on one N, it has 1 O at 1.40 Å and 1 Ta at 2.11 Å, where O had 1 Ta at 2.00 Å and 1 Y at 2.24 Å (of which 1 Y is now 2.61 Å away), and lies 0.8 Å off the site, and one O atom has moved 0.8 Å towards the defect's site. At a charge of +3, it has 2 O at 1.47 to 1.51 Å and 1 Ta at 2.03 Å, where O had 1 Ta at 2.00 Å and 1 Y at 2.24 Å (of which 1 Y is now 2.92 Å away), and lies 1.0 Å off the site, and 2 O atoms have moved 0.7 to 0.8 Å towards the defect's site.", "At a charge of +3, DD-RSH-CAM leaves a force of 1.2 eV/Å, net of any in the perfect cell, on an atom, so that state might gain up to some tenths of an eV by relaxing.", "No charge more positive than +3 was calculated, though it may reach one, so a level may be missing. Each charge's spin was chosen at a k-point that splits degenerate levels, and in PBEsol unless another came close there, so a higher one may be the true one. Only the nearest neighbours are listed, so longer bonds may be left out.", "The charge +1 is stable by only 0.01 eV, which is within this method's error, so it may not be stable at all."]}, "run_times": {"this_property": ["Our DFT code, r²SCAN DFPT permittivity and Born charges with their ground state (10 atoms, 4×4×4 k-mesh, further k-points of its own for the field's response): 5 s on 16 vCPUs (AMD EPYC).", "Our DFT code, RPA@r²SCAN dielectric matrix at one q-point with its ground state (10 atoms, 4 k-points, 629 empty bands, 150 eV screening cutoff): 13 s on 16 vCPUs (Intel Xeon).", "Our DFT code, DD-RSH-CAM single point (10 atoms, 4×4×4 k-mesh): 28 s on 16 vCPUs (Intel Xeon).", "Our DFT code, DD-RSH-CAM's screened stand-in single point with band energies (10 atoms, 4×4×4 k-mesh, bands at 2 k-points): 34 s on 16 vCPUs (Intel Xeon).", "Our DFT code, HSE06 single point with band energies (10 atoms, 4×4×4 k-mesh, bands at 2 k-points): 33 s on 16 vCPUs (Intel Xeon).", "Our DFT code, r²SCAN single point with band energies (10 atoms, 5×5×5 k-mesh, bands at 4 k-points): 14 s on 4 vCPUs (Intel Xeon).", "Our DFT code, r²SCAN DFPT Γ-point phonons, permittivity and Born charges with their ground state (10 atoms, 4×4×4 k-mesh, further k-points of its own for the field's response): 20 s on 16 vCPUs (AMD EPYC).", "pydefect, finite-size charge corrections, 23 runs: 2 to 4 s each on 4 vCPUs (AMD EPYC), summing to 58 s.", "Its runs, timed or not, include those on the perfect crystal, and the semilocal search for the defect's structures."]}}